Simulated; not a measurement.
{"formula": "Cs2TlP", "space_group": "Imm2", "property": "orbital make-up of the electronic states", "method": {"name": "r²SCAN+rVV10, with Löwdin's projections of the states", "program": "our DFT code", "known_error": "In our tests on 61 crystals, our DFT code and VASP agreed within 0.05 eV on a centre and 1 point on a share nine times in ten, but another choice of orbitals often changes a share by 10 to 60% of itself, and typically moves a centre by 0.1 eV, or by 0.3 for an early metal's d and 0.7 for a metal's p."}, "notes": ["Our DFT code projects the states on free atoms' orbitals, made orthogonal by Löwdin's method, and our own script averages over energy, so counts and shares are approximate.", "A shell's centre is the mean energy of the middle 80% of its filled states, over all its element's atoms, and its marks are the means around their 10% and 90% points. Its count includes its share of the bonds, so a formally empty shell has one too.", "Energies are from the valence-band top, and states are counted down to −17 eV. A shell may have gaps between its marks, so its centre is a mean and needn't be a level. Weight in a distant band can pull a mark far out, and the centre too.", "The shares of the highest filled and the lowest empty state are means over any states that are degenerate with them. Those within 0.3 eV can differ, since a flatter band nearby can outweigh that state.", "The rest of the states lies in shells that aren't named, such as most elements' outer s, or in no orbital, as between the atoms. Most metals' empty p shells aren't projected on, so their neighbours' counts and shares take in part of that weight.", "The empty d shell of Cs isn't projected on, so the other atoms' shares take in part of that weight.", "These states are calculated without spin–orbit coupling, which would split Cs 5p and Tl 6p.", "The remaining notes are on the crystal's structure and ground state.", "Without spin–orbit coupling, a narrow gap in r²SCAN+rVV10 of a compound of Sb, Te, Hg or Tl can be too wide as well as too narrow."], "structure": {"cell": {"a": 4.261, "b": 10.61, "c": 7.428}, "sites": [["Cs", "4d", 0, 0.1834, 0], ["Tl", "2a", 0, 0, 0.4996], ["P", "2b", 0, 0.5, 0.7716]], "relaxed_in": "r²SCAN+rVV10", "starting_structure": "a calculated one from the Alexandria database"}, "values": {"filled_shells": {"Cs 5p": {"electrons_per_atom": 5.9, "centre_eV": -9.83, "lower_mark_eV": -10.3, "upper_mark_eV": -9.2}, "Tl 6s": {"electrons_per_atom": 1.6, "centre_eV": -5.67, "lower_mark_eV": -8.9, "upper_mark_eV": -2.9}, "Tl 6p": {"electrons_per_atom": 1.8, "centre_eV": null, "lower_mark_eV": null, "upper_mark_eV": -0.3}, "P 3p": {"electrons_per_atom": 4.2, "centre_eV": -1.12, "lower_mark_eV": -4.3, "upper_mark_eV": -0.3}}, "shares_within_0.3_eV_of_the_valence_band_top_percent": {"P 3p": 54, "Tl 6p": 23, "Tl 6s": 5, "the rest": 17}, "shares_within_0.3_eV_of_the_conduction_band_bottom_percent": {"Tl 6p": 75, "P 3p": 5, "the rest": 20}, "shares_of_the_highest_filled_state_percent": {"P 3p": 58, "Tl 6p": 22, "Tl 6s": 4, "the rest": 15}, "shares_of_the_lowest_empty_state_percent": {"Tl 6p": 79, "the rest": 21}}, "ground_state": {"method": "r²SCAN+rVV10", "program": "our DFT code", "energy_above_hull_meV_per_atom": 60, "magnetic_order": "none"}, "notes_on_the_results": {"notes": ["Part of Tl 6p lies far down, among the s bands, which pull its lower mark down to −9.4 eV, and can pull its centre too, which comes out at −2.03 eV, so neither is given as a value.", "The highest energy at which Cs 5p holds most of the states is −9.35 eV, and the next band begins 0.05 eV above that."]}, "run_times": {"this_property": ["Our DFT code, r²SCAN+rVV10 single point with density of states (4 atoms, 8×8×8 k-mesh, 15×15×15 k-mesh for the density of states): 63 s on 16 vCPUs (Intel Xeon)."]}}